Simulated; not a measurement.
{"formula": "CaRh3GaSn", "space_group": "P-6m2", "property": "plasma frequency and Fermi velocity", "method": {"name": "r²SCAN", "program": "The DFT code and BoltzTraP2 26.3.1", "known_error": "In our tests on 28 metals, its plasma frequencies missed the measured ones by 13% in the median and were mostly too high, most of all in the magnets Fe and FeSn, at 1.7 and 2.6 times the measured."}, "notes": ["BoltzTraP2 interpolated the bands from 952 irreducible k-points. The sums over the Fermi surface are at 300 K, without spin–orbit coupling. The plasma frequency is Drude's, unscreened. All electrons are taken to have one mean free path λ, which isn't calculated. Correlations that make electrons heavier are left out."], "structure": {"cell": {"a": 5.741, "c": 3.889}, "sites": [["Ca", "1a", 0, 0, 0], ["Rh", "3k", 0.4932, 0.5068, 0.5], ["Ga", "1c", "1/3", "2/3", 0], ["Sn", "1e", "2/3", "1/3", 0]], "relaxed_in": "r²SCAN", "starting_structure": "a calculated one from the Open Quantum Materials Database"}, "values": {"plasma_frequency_eV": 5.11, "rms_fermi_velocity_1e5_m_per_s": 6.14, "resistivity_times_mean_free_path_1e-16_ohm_m2": 12.7, "lowest_plasma_frequency_eV": 2.82, "highest_plasma_frequency_eV": 7.9, "resistivity_times_mean_free_path_along_best_axis_1e-16_ohm_m2": 5.73, "resistivity_times_mean_free_path_along_worst_axis_1e-16_ohm_m2": 32.1}, "ground_state": {"method": "r²SCAN", "program": "dft", "energy_above_hull_meV_per_atom": 31, "magnetic_order": "none"}, "notes_on_the_results": {"notes": ["The plasma frequency is 2.82 eV in the ab plane and 7.90 along c, with a root mean square of 5.11. On their own k-mesh, these sums have 0.49 states per eV and atom at the Fermi level.", "The resistivity times λ is 32.1 × 10⁻¹⁶ Ω m² in the ab plane and 5.73 along c, with a harmonic mean of 12.7."]}, "run_times": {"this_property": ["r²SCAN single point with band energies, 5 runs (6 atoms, 490 k-points): from 14 s (bands at 70 k-points) to 50 s (bands at 320 k-points) on 4 vCPUs (AMD EPYC), summing to 2.8 min.", "r²SCAN single point with band energies, 2 runs (6 atoms, 490 k-points): 10 s (bands at 390 k-points) and 20 s (bands at 952 k-points) on 16 vCPUs (AMD EPYC).", "BoltzTraP2, band interpolation and Boltzmann transport, 4 runs (6 atoms, 4 bands): from 6 s (70 irreducible k-points) to 13 s (952 irreducible k-points) on 4 vCPUs (AMD EPYC), summing to 33 s.", "Together these used 21 vCPU-minutes."]}}